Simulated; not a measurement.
{"material": "Two layers of MoSe₂, parallel", "series": ["Two layers of MoSe₂, parallel: the biaxial strain changes", "Two layers of MoSe₂, parallel: the vertical pressure changes", "One layer on MoSe₂, parallel, on a common lattice: the upper layer changes", "MoSe₂ on one layer, parallel, on a common lattice: the lower layer changes", "Bilayers of one compound, trigonal prismatic (H), in which one layer is the mirror image of the other: the compound changes"], "method": "Plane-wave PAW DFT in VASP, with static nuclei and a dipole correction, for a free-standing stack. It's relaxed in r²SCAN+rVV10 at 380 eV and 12×12 k-points, and again in each of rev-vdW-DF2, optB86b-vdW and LDA, on that method's own lattice. The lattice is the lone layer's. HSE06-D3(BJ) gives single points on the r²SCAN+rVV10 structures, at 350 eV and 9×9 k-points. The RPA is a single point on PBEsol's orbitals at the r²SCAN+rVV10 structures, at 350 eV and 6×6 k-points in a cell 21 Å high, extrapolated from a response of up to 150 eV, without its long-wave term. Levels are generalised Kohn–Sham ones, on the mesh and the lines of symmetry, or for HSE06 on its mesh and at the main method's edges and valleys. Spin–orbit coupling is left out unless it's named, and starts with spin were tried in r²SCAN+rVV10. Each layer's type of structure is assumed, and it may never have been made in that form. The whole upper layer is shifted along the cell's long diagonal, and at each shift only its mean place in the plane is held. Each stacking keeps its symmetry, which in the hollows is threefold. Barriers and stresses are read from a Fourier series through those energies and slopes. Real bilayers switch by moving their walls, so the barrier gives no coercive field. The FFT grids are set by hand, so that compared runs share them, and VASP warns wherever one is under its accurate size.", "definitions": "In the eclipsed stacking the facing anions lie over each other, and the hollow ones are a third and two thirds of the cell's long diagonal from it. A stacking's letters are its planes' sites from the bottom, with capitals for the anions and a space between layers. Two layers are parallel if the sites run the same way from the first plane of each to its second. The binding energy is against the layers alone on the same lattice, per area of one interface, and a spacing is between the facing planes of atoms. The potential's step is the electrostatic potential in the vacuum above less that below, and so is positive where the dipole points up. An electron's vacuum level is that much higher below than above. The polarisation is the dipole per area, which is ε₀ times the step. The moved electrons are those that cross the middle of a gap as the layers are put together.", "known_errors": ["Against measurements, r²SCAN+rVV10's mean absolute error, as a share of their mean, is 16% for the steps of BN's and four dichalcogenides' parallel stacks of 2 to 6 layers (chiefly Wang et al., arXiv:2108.07659, and Cao et al., arXiv:2407.20303; 14 values, mostly too low; 18% in changes between like cases, with 13 of 16 the right way; mark met); 2.8% for a BN bilayer's steps up to 1.7 GPa (arXiv:2609.30491; 5 values, mostly too high; 13% in changes between like cases, with 10 of 10 the right way; mark met); 6% for the splittings at K between the layers of WSe₂ (2 values; 36% in changes between like cases, with 1 of 1 the right way; mark met); 7% for bilayers' shear modes (10 values, mostly too low; 29% in changes between like cases, with 4 of 4 the right way; mark met); 6% for their breathing modes (7 values, mostly too low; 48% in changes between like cases, with 5 of 5 the right way; mark met); 51% for a shear wall's width in WS₂ (Weston et al., arXiv:1911.12664, who don't define it; 1 value, too high; mark missed); 0.3% for hexagonal layers' lattice constants, against their bulk crystals' (11 values, mostly too high; 2.2% in changes between like cases, with 53 of 53 the right way; mark met); 1.6% for the distances between layers' middles, against their bulk crystals' (13 values, mostly too high; 3.4% in changes between like cases, with 67 of 67 the right way; mark met). The marks are our own, and were set beforehand.", "Barriers and binding energies weren't checked against measurements. In an early sample of these bilayers, the bridge's energy differs from the RPA's by 6% (40 cases, and 30% at worst) in r²SCAN+rVV10, and by 77% (40 cases, mostly above, and 124% at worst) in HSE06-D3(BJ). Neither the RPA nor HSE06-D3(BJ) has its own spacings, on which that energy depends steeply.", "The LDA has no long-range dispersion. Its binding energies in an early sample of bilayers differ from r²SCAN+rVV10's by 34% (144 cases, mostly below, and 50% at worst).", "In an early sample, Quantum ESPRESSO differs from VASP by 7% (47 cases, mostly below, and at worst −9.9 against +1.9 mV) in the step, and 11% (56 cases, mostly below, and 18% at worst) in the bridge's energy. Each such percentage is the sum of the differences' sizes over the sum of the values'. A later case can differ by more than the sample's worst.", "A Janus layer's own step differs between the codes through Quantum ESPRESSO's potentials, which were made for PBE. In one MoSSe layer its step is 11% under VASP's with PseudoDojo's and 5% over with SG15's, while harder potentials move VASP's by under 2%.", "Band edges and gaps weren't checked against measurements. These methods' gaps, HSE06's included, are usually under a free layer's quasiparticle gap."], "layers_from_the_bottom": [{"layer": "MoSe₂", "structure": "trigonal prismatic (H)", "r²SCAN+rVV10": {"own_lattice_constant_A": 3.302, "strain_percent": 0.0, "size_of_its_own_step_V": 0.0}}], "symmetry": "The two hollow stackings are each other's mirror images, with the same energy and opposite dipoles. So only the first is listed, and the bridge and the eclipsed stacking have no vertical dipole.", "lattice_constant_A": {"r²SCAN+rVV10": 3.302, "rev-vdW-DF2": 3.294, "optB86b-vdW": 3.291, "LDA": 3.244}, "binding_energy_in_the_lower_hollow_meV_per_A2": {"r²SCAN+rVV10": 21.2, "LDA": 13.07}, "stackings": {"first hollow": {"sites": "AbA BcB", "spacing_A": {"r²SCAN+rVV10": 3.256, "rev-vdW-DF2": 3.157, "optB86b-vdW": 3.17, "LDA": 3.037}, "potential's_step_mV": {"r²SCAN+rVV10": -48.2, "rev-vdW-DF2": -54.5, "optB86b-vdW": -52.2, "LDA": -69.6, "HSE06-D3(BJ)": -46.4}, "upward_force_left_on_the_upper_layer_eV_per_A_per_cell": {"HSE06-D3(BJ)": -0.153}, "electrons_moved_up_1e12_per_cm2": {"r²SCAN+rVV10": [1.47]}, "rise_of_the_mean_potential_at_the_atoms_between_the_layers_mV": {"r²SCAN+rVV10": -46.4, "rev-vdW-DF2": -51.8, "rev-vdW-DF2 with spin–orbit coupling": -51.8, "optB86b-vdW": -49.6, "LDA": -65.8, "HSE06": -44.9}, "shear_mode_of_rigid_layers_per_cm": {"r²SCAN+rVV10": 16.4, "optB86b-vdW": 17.5, "LDA": 20.1}, "breathing_mode_of_rigid_layers_per_cm": {"r²SCAN+rVV10": 28.5, "rev-vdW-DF2": 29.5, "optB86b-vdW": 29.1, "LDA": 30.4}, "gap_eV": {"r²SCAN+rVV10": 1.352, "rev-vdW-DF2": 1.181, "rev-vdW-DF2 with spin–orbit coupling": 1.159, "optB86b-vdW": 1.206, "LDA": 1.111, "HSE06": 1.753}, "valence_and_conduction_edges_against_the_vacuum_above_eV": {"r²SCAN+rVV10": [-5.398, -4.046], "rev-vdW-DF2": [-5.379, -4.198], "rev-vdW-DF2 with spin–orbit coupling": [-5.364, -4.205], "optB86b-vdW": [-5.344, -4.138], "LDA": [-5.34, -4.23], "HSE06": [-5.603, -3.85]}, "their_places": {"r²SCAN+rVV10": ["Γ, with 47% and 53% on the layers from the bottom", "K, with 100% and 0% on the layers from the bottom"], "rev-vdW-DF2 with spin–orbit coupling": ["Γ, with 47% and 53% on the layers from the bottom", "0.56 of the way from Γ to K, with 59% and 41% on the layers from the bottom"], "HSE06": ["Γ, with 47% and 53% on the layers from the bottom", "K, with 100% and 0% on the layers from the bottom"]}, "splitting_of_the_top_two_filled_levels_at_K_meV": {"r²SCAN+rVV10": 52.0, "rev-vdW-DF2": 59.0, "rev-vdW-DF2 with spin–orbit coupling": 60.0, "optB86b-vdW": 57.0, "LDA": 78.0, "HSE06": 51.0}}, "bridge": {"sites": "midway between the hollows", "energy_over_the_first_hollow_meV_per_cell": {"r²SCAN+rVV10": 15.13, "LDA": 20.42, "HSE06-D3(BJ)": 29.87, "RPA@PBEsol": 14.74}, "spacing_A": {"r²SCAN+rVV10": 3.37, "LDA": 3.187}, "upward_force_left_on_the_upper_layer_eV_per_A_per_cell": {"HSE06-D3(BJ)": -0.141}}, "eclipsed": {"sites": "AbA AbA", "energy_over_the_first_hollow_meV_per_cell": {"r²SCAN+rVV10": 71.68, "LDA": 74.53, "HSE06-D3(BJ)": 136.43}, "spacing_A": {"r²SCAN+rVV10": 3.874, "rev-vdW-DF2": 3.791, "optB86b-vdW": 3.794, "LDA": 3.804}, "upward_force_left_on_the_upper_layer_eV_per_A_per_cell": {"HSE06-D3(BJ)": -0.11}}}, "sliding_between_the_hollows": {"change_in_the_step_from_the_first_to_the_second_mV": {"r²SCAN+rVV10": 96.3, "rev-vdW-DF2": 109.0, "optB86b-vdW": 104.5, "LDA": 139.3, "HSE06-D3(BJ)": 92.7}, "half_the_change_in_polarisation_pC_per_m": {"r²SCAN+rVV10": 0.427, "rev-vdW-DF2": 0.483, "optB86b-vdW": 0.463, "LDA": 0.617, "HSE06-D3(BJ)": 0.411}, "methods_agree_on_that_change's_sign": "yes", "barrier_from_the_lower_hollow_meV_per_cell": {"r²SCAN+rVV10": 15.13, "LDA": 20.42}, "barrier_from_the_lower_hollow_meV_per_A2": {"r²SCAN+rVV10": 1.603, "LDA": 2.241}, "largest_shear_stress_out_of_the_lower_hollow_MPa": {"r²SCAN+rVV10": 426.0, "LDA": 613.0}}, "lone_wall_between_opposite_domains": {"model": "These are worked out from each method's sliding curve and the layer's stiffness, by the continuum Frenkel–Kontorova model of two flat sheets that share the strain, and not from a cell with a wall in it. A shear wall runs along the slip, and a tensile one across it. The width is the slip over its steepest gradient.", "layer's_C11_and_C12_N_per_m": {"r²SCAN+rVV10": [121.0, 28.0], "rev-vdW-DF2": [115.6, 25.0], "optB86b-vdW": [116.4, 25.3], "LDA": [124.4, 26.0]}, "shear_wall's_energy_eV_per_nm": {"r²SCAN+rVV10": 0.87, "optB86b-vdW": 0.908, "LDA": 1.048}, "shear_wall's_width_nm": {"r²SCAN+rVV10": 4.06, "optB86b-vdW": 3.78, "LDA": 3.47}, "tensile_wall's_energy_eV_per_nm": {"r²SCAN+rVV10": 1.404, "optB86b-vdW": 1.451, "LDA": 1.667}, "tensile_wall's_width_nm": {"r²SCAN+rVV10": 6.55, "optB86b-vdW": 6.05, "LDA": 5.51}}, "r²SCAN+rVV10_along_the_long_diagonal": {"shift_from_the_eclipsed_stacking_A": [0.0, 0.953, 1.907, 2.383, 2.86], "energy_meV_per_cell": [71.68, 45.16, 0.0, 8.67, 15.13], "spacing_A": [3.874, 3.611, 3.256, 3.317, 3.37], "potential's_step_mV": [0.0, -8.1, -48.2, -31.2, 0.0]}, "second_code": {"method": "rev-vdW-DF2 in Quantum ESPRESSO, with PseudoDojo's norm-conserving potentials at 90 Ry, on VASP's structures", "bridge's_energy_over_the_first_hollow_meV_per_cell": {"Quantum ESPRESSO": 14.57}, "first_hollow's_step_mV": {"VASP": -54.5, "Quantum ESPRESSO": -51.7}}, "r²SCAN+rVV10_structure_in_the_first_hollow": {"cell_A": [[2.8598, -1.6511, 0.0], [2.8598, 1.6511, 0.0], [0.0, 0.0, 24.0]], "fractional_positions": {"Se": "0.0000 0.0000 0.2937; 0.0000 0.0000 0.4322; 0.3333 0.3333 0.5679; 0.3333 0.3333 0.7063", "Mo": "0.3333 0.3333 0.3629; 0.6667 0.6667 0.6371"}}, "run_times": ["rev-vdW-DF2 single point in Quantum ESPRESSO, 2 runs (6 atoms): 321 to 324 s each on 16 vCPUs (Intel Xeon)."]}